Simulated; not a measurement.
{"formula": "C8H6Cl2O2", "space_group": "P-1", "property": "orbital make-up of the electronic states", "method": {"name": "r²SCAN+rVV10, with Löwdin's projections of the states", "program": "our DFT code", "known_error": "In our tests on 61 crystals, our DFT code and VASP agreed within 0.05 eV on a centre and 1 point on a share nine times in ten, but another choice of orbitals often changes a share by 10 to 60% of itself, and typically moves a centre by 0.1 eV, or by 0.3 for an early metal's d and 0.7 for a metal's p."}, "notes": ["Our DFT code projects the states on free atoms' orbitals, made orthogonal by Löwdin's method, and our own script averages over energy, so counts and shares are approximate.", "A shell's centre is the mean energy of the middle 80% of its filled states, over all its element's atoms, and its marks are the means around their 10% and 90% points. Its count includes its share of the bonds, so a formally empty shell has one too.", "What a shell has below the lowest energy that is counted, as in the 2s bands of N, O and F, is left out, so its count can be short.", "Energies are from the valence-band top, and states are counted down to −12 eV. A shell may have gaps between its marks, so its centre is a mean and needn't be a level. Weight in a distant band can pull a mark far out, and the centre too.", "The shares of the highest filled and the lowest empty state are means over any states that are degenerate with them. Those within 0.3 eV can differ, since a flatter band nearby can outweigh that state.", "The rest of the states lies in shells that aren't named, such as most elements' outer s, or in no orbital, as between the atoms.", "The remaining notes are on the crystal's structure and ground state.", "In a crystal of molecules, the gap in r²SCAN+rVV10 was typically 35 to 45% narrower than by G₀W₀ in our tests."], "structure": {"cell": {"a": 3.716, "b": 6.968, "c": 15.672, "alpha": 76.91, "beta": 88.74, "gamma": 82.39}, "sites": [["C", "2i", 0.0067, 0.1375, 0.1529], ["C", "2i", 0.0401, 0.7312, 0.2203], ["C", "2i", 0.103, 0.1377, 0.7283], ["C", "2i", 0.12, 0.9331, 0.7632], ["C", "2i", 0.1563, 0.0065, 0.1032], ["C", "2i", 0.1711, 0.8037, 0.1376], ["C", "2i", 0.2252, 0.2336, 0.6394], ["C", "2i", 0.2661, 0.2266, 0.4903], ["H", "2i", 0.0113, 0.7039, 0.8733], ["H", "2i", 0.0513, 0.573, 0.2469], ["H", "2i", 0.1099, 0.3723, 0.4675], ["H", "2i", 0.2071, 0.1258, 0.4505], ["H", "2i", 0.2587, 0.0633, 0.0384], ["H", "2i", 0.4465, 0.7584, 0.5105], ["O", "2i", 0.1583, 0.1376, 0.5782], ["O", "2i", 0.3603, 0.3869, 0.6244], ["Cl", "2i", 0.309, 0.7566, 0.7079], ["Cl", "2i", 0.3599, 0.6379, 0.0759]], "relaxed_in": "r²SCAN+rVV10", "starting_structure": "a measured one from the Crystallography Open Database"}, "values": {"filled_shells": {"C 2p": {"electrons_per_atom": 2.6, "centre_eV": -4.78, "lower_mark_eV": -9.0, "upper_mark_eV": -0.9}, "H 1s": {"electrons_per_atom": 0.7, "centre_eV": -5.21, "lower_mark_eV": -9.5, "upper_mark_eV": -2.6}, "O 2p": {"electrons_per_atom": 4.3, "centre_eV": -3.52, "lower_mark_eV": -7.2, "upper_mark_eV": -0.8}, "Cl 3p": {"electrons_per_atom": 5.0, "centre_eV": -2.84, "lower_mark_eV": -6.2, "upper_mark_eV": -0.9}}, "shares_within_0.3_eV_of_the_valence_band_top_percent": {"C 2p": 60, "Cl 3p": 38, "O 2p": 2, "the rest": 1}, "shares_within_0.3_eV_of_the_conduction_band_bottom_percent": {"C 2p": 79, "O 2p": 14, "Cl 3p": 2, "H 1s": 1, "the rest": 5}, "shares_of_the_highest_filled_state_percent": {"C 2p": 62, "Cl 3p": 36, "O 2p": 1, "the rest": 1}, "shares_of_the_lowest_empty_state_percent": {"C 2p": 79, "O 2p": 12, "Cl 3p": 1, "H 1s": 1, "the rest": 7}}, "ground_state": {"method": "r²SCAN+rVV10", "program": "our DFT code", "energy_above_hull_meV_per_atom": 268, "magnetic_order": "none"}, "notes_on_the_results": {"notes": ["The remaining notes are on the crystal's structure and ground state.", "Its volume ends 5% smaller than in the measured structure from which it began. The calculation leaves out thermal and zero-point expansion."]}, "run_times": {"this_property": ["Our DFT code, r²SCAN+rVV10 single point with density of states (36 atoms, 84 k-points, 540-point k-mesh for the density of states): 70 s on 16 vCPUs (AMD EPYC)."]}}